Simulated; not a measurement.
{"formula": "K2NaAlBi2", "space_group": "Ibam", "property": "spin–orbit splittings at the band edges", "method": {"name": "r²SCAN with spin–orbit coupling", "program": "dft", "known_error": "In our tests on 11 semiconductors with no atom heavier than tellurium, r²SCAN's split-off energies were typically 5% under the measured ones (in Carrier and Wei, arXiv:cond-mat/0403409), while its gaps are usually too narrow, and its spin splittings have had only one test against measurement (Sakano et al., arXiv:1205.3005)."}, "notes": ["The bands, and so the gap, were made self-consistent with spin–orbit coupling, with no atom moved.", "The crystal has an inversion, which with time reversal keeps every level twofold, so no band's spins are split.", "The remaining notes are on the crystal's structure and ground state.", "The ground state's two gaps alone don't show whether spin–orbit coupling has inverted the bands.", "Without spin–orbit coupling, the gap in r²SCAN+rVV10 of a compound of Pb, Bi or Po can be far wider than the real one, as it is in PbTe and Bi₂Te₃.", "With spin–orbit coupling a gap in r²SCAN+rVV10 is usually too narrow, unless the bands are inverted, so it needn't be nearer the real one than the gap without."], "caution": "Some of these results are doubtful; see the notes after them.", "values": {"r²SCAN_gap_without_the_coupling_eV": 1.06, "r²SCAN_gap_with_the_coupling_eV": 0.55, "valence_top_at": "Γ", "conduction_bottom_at": "Γ", "valence_spin_splitting_meV": 0, "valence_spin_splitting_coefficient_α_eV_Å": 0, "conduction_spin_splitting_meV": 0, "conduction_spin_splitting_coefficient_α_eV_Å": 0}, "structure": {"cell": {"a": 7.134, "b": 16.021, "c": 7.059}, "sites": [["K", "8j", 0.2341, 0.1699, 0], ["Na", "4a", 0, 0, 0.25], ["Al", "4b", 0.5, 0, 0.25], ["Bi", "8j", 0.2089, 0.3978, 0]], "relaxed_in": "r²SCAN+rVV10", "starting_structure": "a calculated one from the Open Quantum Materials Database"}, "ground_state": {"method": "r²SCAN+rVV10", "program": "dft", "energy_above_hull_meV_per_atom": 0, "magnetic_order": "none"}, "notes_on_the_results": {"notes": ["In so narrow a gap the coupling may have inverted the bands, which this calculation doesn't check.", "Without the coupling, the valence edge at Γ has three levels within 271 meV. With it, the second pair of levels there lies 201 meV lower than the first, and the third 831 meV lower. The closest fit to one threefold level has a split-off energy of 698 meV. That doesn't count as a value, since without the coupling another level lies only 75 meV beyond them, and may be among those pairs.", "Without the coupling, the conduction edge isn't a threefold level that lies clear of the other bands, so it gets no split-off energy."]}, "run_times": {"this_property": ["r²SCAN single point, 2 runs (12 atoms): 22 s (32 k-points) and 42 s (120 k-points) on 4 vCPUs (Intel Xeon).", "r²SCAN single point with band energies, 2 runs (12 atoms, 32 k-points): 28 s (bands at 4 k-points) and 37 s (bands at 30 k-points) on 4 vCPUs (Intel Xeon).", "r²SCAN+SOC single point with band energies (12 atoms, 32 k-points, with a search for the band edges over many further k-points): 21 s on 16 vCPUs (Intel Xeon).", "Together these used 14 vCPU-minutes."]}}